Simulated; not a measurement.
{"formula": "TaCo5", "space_group": "Cmmm", "property": "optical response and colour of a metal", "method": {"name": "r²SCAN", "program": "dft", "known_error": "In our tests on 21 metals, its reflectance near 633 nm missed the measured one by 4 percentage points in the median, but by 19 to 28 in copper, TiN and AuAl₂, and in an earlier test by 38 in VN."}, "notes": ["The spectrum is that of independent particles, without local fields or spin–orbit coupling. The free electrons' damping isn't calculated, but taken as 0.1 eV. The transitions between bands are smeared by 0.1 eV, and their lifetimes, which would smooth peaks and dips, are left out.", "A reflectance is a flat surface's at normal incidence, and the colour is that of its mirror reflection in daylight. They and ε are means over polarisations. The film is free-standing and has that mean ε, and the sunlight is AM1.5G. The sphere is far smaller than the wavelength, and a value for a range is a mean over photon energy. The dip is the lowest clear local minimum from 390 to 750 nm, and its place is only rough.", "These are the figures of the magnetic order that is given, and can change much with that order. The plasma energy and colour can be far off if the moments are false.", "The lowest plasmon is taken as the first energy at which ε₁ rises through zero with an ε₂ under 2, or under 5 if that zero is sharp. The strongest peak of energy loss can lie far higher. Over 8 eV ε₁ often grazes zero, so the plasmon can be many eV wide, and another zero could have counted. Its energy hasn't been tested against measurement.", "The remaining notes are on the crystal's structure and ground state.", "r²SCAN puts the magnetic metals Cr, Fe and Co too low in energy beside many of their compounds, so one that has been made can seem unstable, most of all where that element is among its competing phases.", "r²SCAN can give a metal moments that are too large, or that the real one lacks, and can choose the wrong order."], "values": {"unscreened_plasma_energy_of_free_electrons_eV": 3.96, "least_unscreened_plasma_energy_over_polarisations_eV": 2.91, "polarisation_of_plasmon_and_onset": "along c", "lowest_plasmon_eV": 16.16, "interband_onset_eV": null, "reflectance_percent": {"450 nm": 61, "550 nm": 60, "633 nm": 59, "650 nm": 60}, "permittivity_at_633_nm": {"ε1": 6.5, "ε2": 33}, "dip_in_reflectance": {"wavelength_nm": 620, "reflectance_percent": 59}, "interband_ε2": {"0.5 eV": 48, "0.75 eV": 39, "1 eV": 46, "1.25 eV": 40, "1.5 eV": 37, "2 eV": 33, "3 eV": 28, "5 eV": 8.2}, "colour_CIELAB": {"L*": 82, "a*": 0, "b*": -1, "C*": 1}, "sunlight_absorbed_by_an_opaque_piece_percent": 39, "daylight_through_a_10_nm_film_percent": 12, "width_of_hyperbolic_range_eV": 0.0, "absorption_of_a_small_sphere_in_water_um2_per_um3": {"400 to 700 nm": 8.3, "700 to 1350 nm": 3.3}, "mean_interband_ε2_from_800_to_2500_nm": 41}, "structure": {"cell": {"a": 3.558, "b": 10.997, "c": 3.574}, "sites": [["Ta", "2a", 0, 0, 0], ["Co", "2c", 0.5, 0, 0.5], ["Co", "4i", 0, 0.3246, 0], ["Co", "4j", 0, 0.1747, 0.5]], "relaxed_in": "r²SCAN", "starting_structure": "a calculated one from the Alexandria database"}, "ground_state": {"method": "r²SCAN", "program": "dft", "energy_above_hull_meV_per_atom": 62, "magnetic_order": "ferromagnetic"}, "notes_on_the_results": {"notes": ["The free electrons' plasma energy is 3.96 eV (4.1 along a, 2.9 along b and 4.6 along c). The plasmon is given for light polarised along c, where the crystal conducts best. That polarisation's ε₁ first rises through zero at 0.75 eV, but with an ε₂ of 40 that is too damped to count as a plasmon. The lowest zero that is sharp, or has little loss, is the plasmon at 16.16 eV.", "Up to 8 eV, the mean ε₂ of the transitions between bands has a local peak of 47 at 1.0 eV. For light polarised along c, the ε₂ of the transitions between bands is already over 1 at 0.3 eV, the lowest energy that is looked at, so no onset is given. A clear window, in which it stays under 1 just above the plasmon, is looked for only where the plasmon lies under 5 eV.", "The absorption of a small sphere of it in water has no strong, clear peak between 0.5 and 5 eV, but rises to 63 μm² per μm³ by 5 eV. The sphere's plasmon needs ε₁ near −3.5 and a small ε₂.", "From 2.34 eV to 2.81 eV, ε₁ is negative for one polarisation and positive for another, and that is the widest of several such stretches. But to count as hyperbolic it has to be larger in size than ε₂ in both, and no such range is 0.05 eV wide. Within that stretch it comes nearest at 2.73 eV, where ε is −3.2 + 29i along a, 3.5 + 31i along b and −1.6 + 30i along c."]}, "run_times": {"this_property": ["r²SCAN single point with independent-particle optics (6 atoms, 1,344 k-points, 672-point k-mesh for the optics, 107 bands, k·p interpolation between the k-points, spin-polarised): 2.5 min on 4 vCPUs (AMD EPYC)."]}}